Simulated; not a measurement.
{"formula": "Y6RhGa2", "space_group": "P-62m", "property": "orbital make-up of the electronic states", "method": {"name": "r²SCAN, with Löwdin's projections of the states", "program": "our DFT code", "known_error": "In our tests on 61 crystals, our DFT code and VASP agreed within 0.05 eV on a centre and 1 point on a share nine times in ten, but another choice of orbitals often changes a share by 10 to 60% of itself, and typically moves a centre by 0.1 eV, or by 0.3 for an early metal's d and 0.7 for a metal's p."}, "notes": ["Our DFT code projects the states on free atoms' orbitals, made orthogonal by Löwdin's method, and our own script averages over energy, so counts and shares are approximate.", "A shell's centre is the mean energy of the middle 80% of its filled states, over all its element's atoms, and its marks are the means around their 10% and 90% points. Its count includes its share of the bonds, so a formally empty shell has one too.", "Energies are from the Fermi level, and states are counted down to −12 eV, or −17 for Y 4d, Ga 4s and Ga 4p. A shell may have gaps between its marks, so its centre is a mean and needn't be a level. Weight in a distant band can pull a mark far out, and the centre too.", "Densities of states are of both spins, and are converged to about 5%, except beside narrow peaks and in dips. Those at the Fermi level are averaged over about 0.1 eV, so beside a steep edge they take in its tail.", "The rest of the states lies in shells that aren't named, such as most elements' outer s, or in no orbital, as between the atoms. Most metals' empty p shells aren't projected on, so their neighbours' counts and shares take in part of that weight.", "The d shell of Y is wide enough to take in part of the neighbours' states, so its weight in the filled states and at the Fermi level can be too high."], "values": {"filled_shells": {"Y 4d": {"electrons_per_atom": 2.0, "centre_eV": -1.44, "lower_mark_eV": -3.9, "upper_mark_eV": -0.2}, "Rh 4d": {"electrons_per_atom": 8.4, "centre_eV": -2.5, "lower_mark_eV": -2.9, "upper_mark_eV": -1.8}, "Ga 4s": {"electrons_per_atom": 1.2, "centre_eV": -6.1, "lower_mark_eV": -6.7, "upper_mark_eV": -4.3}, "Ga 4p": {"electrons_per_atom": 2.6, "centre_eV": -1.42, "lower_mark_eV": -3.0, "upper_mark_eV": -0.3}}, "states_at_the_fermi_level_per_eV_per_atom": 0.41, "mean_states_per_eV_per_atom_in_ranges_from_the_fermi_level": {"−1.5 to 0 eV": 0.84, "−0.3 to 0 eV": 1.2, "0 to 0.3 eV": 0.22, "0 to 1.5 eV": 1.0}, "shares_at_the_fermi_level_percent": {"Y 4d": 69, "Ga 4p": 16, "Rh 4d": 3, "the rest": 13}, "states_at_the_fermi_level_per_eV_per_atom_of_its_element": {"Y 4d": 0.43, "Rh 4d": 0.1, "Ga 4s": 0.007, "Ga 4p": 0.29}}, "structure": {"cell": {"a": 7.756, "c": 4.438}, "sites": [["Y", "3f", 0.4129, 0, 0], ["Y", "3g", 0.7476, 0, 0.5], ["Rh", "1a", 0, 0, 0], ["Ga", "2d", "1/3", "2/3", 0.5]], "relaxed_in": "r²SCAN", "starting_structure": "a calculated one from the Alexandria database"}, "ground_state": {"method": "r²SCAN", "program": "our DFT code", "energy_above_hull_meV_per_atom": 55, "magnetic_order": "none"}, "notes_on_the_results": {"notes": ["Within 1.5 eV of the Fermi level the density of states, per eV and atom and averaged over about 0.1 eV, is highest (1.55) at +0.50 eV. It stays above half of that from +0.33 to +1.28 eV. Within 1.5 eV of the Fermi level it is lowest (0.22) at +0.15 eV."]}, "run_times": {"this_property": ["Our DFT code, r²SCAN single point with density of states (9 atoms, 288 k-points, 1,500-point k-mesh for the density of states): 25 s on 16 vCPUs (AMD EPYC)."]}}